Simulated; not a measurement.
{"formula": "Be2Sn2As3P", "space_group": "C2", "property": "self-trapping of a carrier as a small polaron", "of": {"carrier": "electron"}, "method": {"name": "r²SCAN supercell at one k-point, searched from several distortions in PBEsol, with the carrier's self-interaction avoided by taking its energy from an orbital of the distorted, neutral cell and its forces from a run with a twentieth of it", "program": "VASP 6.6.1, with our DFT code for the permittivities", "known_error": "In 34 cases in oxides and halides, of which only three were free holes, it agreed with measurement on whether a carrier traps itself."}, "notes": ["A starting distortion around a single atom was calculated for Sn, and for no other element.", "Only a few of the crystal's bonds and sites were distorted, so a trap elsewhere isn't ruled out.", "The values leave out spin–orbit coupling."], "values": {"trapping_energy_eV": 0.0}, "structure": {"cell": {"a": 12.473, "b": 5.562, "c": 5.561, "beta": 116.28}, "sites": [["Be", "4c", 0.1214, 0, 0.3804], ["Sn", "4c", 0.1241, 0.4876, 0.87], ["As", "2a", 0, 0.7955, 0], ["As", "4c", 0.2499, 0.7439, 0.6952], ["P", "2b", 0, 0.1954, 0.5]], "relaxed_in": "r²SCAN", "starting_structure": "a calculated one from the Open Quantum Materials Database"}, "ground_state": {"method": "r²SCAN", "program": "our DFT code", "energy_above_hull_meV_per_atom": 3, "magnetic_order": "none"}, "notes_on_the_results": {"notes": ["The supercell has 48 atoms, and its images lie 10.4 Å apart. In that cell, at one mean-value k-point, away from Γ, VASP relaxed two starting distortions with PBEsol, in which none bound the electron, and then the likeliest of them with r²SCAN. In r²SCAN, at that k-point, the undistorted cell's lowest empty orbital is 45% on Sn, 37% on As, 10% on P and 8% on Be, counting only what lies within spheres about the atoms, which would miss much of it if it is s-like.", "No self-trapped electron was found. From the likeliest starting structure it spread too far to count as localised in both functionals, even when the forces that it exerts on the atoms were artificially increased. So the trapping energy is given as 0. A large polaron, wider than the cell, isn't ruled out.", "The remaining notes are on the crystal's structure and ground state.", "At its size, the gap in r²SCAN is typically 20 to 40% too narrow, by our tests, and can be under half the real one."]}, "run_times": {"this_property": ["Our DFT code, r²SCAN single point (8 atoms, 48 k-points): 5 s on 4 vCPUs (AMD EPYC 9R45).", "Our DFT code, r²SCAN DFPT Γ-point phonons, permittivity and Born charges with their ground state (8 atoms, 128 k-points, 432-point k-mesh for the density and further k-points of its own for the field's response): 55 s on 16 vCPUs (AMD EPYC)."]}}